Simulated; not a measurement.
{"formula": "NaGaCr4S8", "space_group": "F-43m", "property": "band gap", "method": {"name": "HSE06, without phonons or spin–orbit coupling", "program": "dft", "known_error": "In our tests on 44 magnetic insulators of 3d metals, HSE06 missed the measured gap, mostly an edge of absorption, by 0.7 eV on average, and was usually too wide."}, "notes": ["Whether the gap is direct is judged in the zone of the magnetic cell, which is twice as large as the crystal's primitive cell and folds its bands.", "HSE06 can open a false gap in a magnetic chalcogenide, pnictide or intermetallic compound of V, Cr, Fe, Co or Ni that is really a metal, or make a real gap far too wide: in one of our tests three times the measured one.", "The remaining notes are on the crystal's structure and ground state.", "r²SCAN can choose the wrong magnetic order, or give one to a crystal that really has none."], "structure": {"cell": {"a": 10.188}, "sites": [["Na", "4a", 0, 0, 0], ["Ga", "4c", 0.25, 0.25, 0.25], ["Cr", "16e", 0.6289, 0.6289, 0.6289], ["S", "16e", 0.3827, 0.3827, 0.3827], ["S", "16e", 0.8583, 0.8583, 0.8583]], "relaxed_in": "r²SCAN", "starting_structure": "a calculated one, made by putting other elements into a structure from the Materials Project or the Crystallography Open Database and relaxing it with the learned potential PET-OMat"}, "values": {"band_gap_eV": 2.22, "gap_type": "direct", "least_direct_gap_eV": 2.22}, "ground_state": {"method": "r²SCAN", "program": "dft", "energy_above_hull_meV_per_atom": 25, "band_gap_eV": 1.6, "magnetic_order": "antiferromagnetic"}, "run_times": {"this_property": ["HSE06 single point with band energies (28 atoms, 18 k-points, bands at 4 k-points, spin-polarised): 80 s on 16 vCPUs (Intel Xeon)."]}}